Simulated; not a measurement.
{"formula": "Mg2InAlF8", "space_group": "C2/m", "property": "orbital make-up of the electronic states", "method": {"name": "r²SCAN, with Löwdin's projections of the states", "program": "our DFT code", "known_error": "In our tests on 61 crystals, our DFT code and VASP agreed within 0.05 eV on a centre and 1 point on a share nine times in ten, but another choice of orbitals often changes a share by 10 to 60% of itself, and typically moves a centre by 0.1 eV, or by 0.3 for an early metal's d and 0.7 for a metal's p."}, "notes": ["Our DFT code projects the states on free atoms' orbitals, made orthogonal by Löwdin's method, and our own script averages over energy, so counts and shares are approximate.", "A shell's centre is the mean energy of the middle 80% of its filled states, over all its element's atoms, and its marks are the means around their 10% and 90% points. Its count includes its share of the bonds, so a formally empty shell has one too.", "What a shell has below the lowest energy that is counted, as in the 2s bands of N, O and F, is left out, so its count can be short.", "Energies are from the valence-band top, and states are counted down to −12 eV, or −17 for In 5s. A shell may have gaps between its marks, so its centre is a mean and needn't be a level. Weight in a distant band can pull a mark far out, and the centre too.", "The shares of the highest filled and the lowest empty state are means over any states that are degenerate with them. Those within 0.3 eV can differ, since a flatter band nearby can outweigh that state.", "The rest of the states lies in shells that aren't named, such as most elements' outer s, or in no orbital, as between the atoms. Most metals' empty p shells aren't projected on, so their neighbours' counts and shares take in part of that weight.", "These states are calculated without spin–orbit coupling, which would split In 5p.", "The remaining notes are on the crystal's structure and ground state.", "The gap of a halide in r²SCAN is typically 25 to 35% too narrow, by our tests."], "values": {"filled_shells": {"In 5s": {"electrons_per_atom": 1.9, "centre_eV": -1.25, "lower_mark_eV": -5.6, "upper_mark_eV": -0.1}, "In 5p": {"electrons_per_atom": 0.4, "centre_eV": -4.61, "lower_mark_eV": -5.8, "upper_mark_eV": -3.3}, "Al 3p": {"electrons_per_atom": 0.5, "centre_eV": -5.89, "lower_mark_eV": -6.5, "upper_mark_eV": -4.1}, "F 2p": {"electrons_per_atom": 5.7, "centre_eV": -4.43, "lower_mark_eV": -6.3, "upper_mark_eV": -3.2}}, "shares_within_0.3_eV_of_the_valence_band_top_percent": {"In 5s": 70, "F 2p": 26, "Al 3p": 1, "the rest": 3}, "shares_within_0.3_eV_of_the_conduction_band_bottom_percent": {"In 5p": 76, "F 2p": 7, "Al 3p": 1, "In 5s": 1, "the rest": 15}, "shares_of_the_highest_filled_state_percent": {"In 5s": 67, "F 2p": 30, "Al 3p": 1, "the rest": 1}, "shares_of_the_lowest_empty_state_percent": {"In 5p": 75, "F 2p": 6, "Al 3p": 2, "the rest": 17}}, "structure": {"cell": {"a": 7.945, "b": 6.017, "c": 7.184, "beta": 107.89}, "sites": [["Mg", "4i", 0.4496, 0, 0.7713], ["In", "2a", 0, 0, 0], ["Al", "2c", 0, 0, 0.5], ["F", "4i", 0.2336, 0, 0.5572], ["F", "4i", 0.3432, 0, 0.9851], ["F", "8j", 0.017, 0.2181, 0.6835]], "relaxed_in": "r²SCAN", "starting_structure": "a calculated one from the Alexandria database"}, "ground_state": {"method": "r²SCAN", "program": "our DFT code", "energy_above_hull_meV_per_atom": 121, "magnetic_order": "none"}, "run_times": {"this_property": ["Our DFT code, r²SCAN single point with density of states (12 atoms, 144 k-points, 1,152-point k-mesh for the density of states): 15 s on 16 vCPUs (AMD EPYC)."]}}